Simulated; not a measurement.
{"formula": "Ac2CuSnO6", "space_group": "C2/m", "property": "refractive index and optical absorption", "method": {"name": "r²SCAN by independent particles, moved to HSE06's gap, without excitons, local fields, phonons or spin–orbit coupling", "program": "dft", "known_error": "We have no test on magnets, and in our tests on 54 other crystals with direct gaps over 1.2 eV, it missed the refractive index measured below the gap by 3% on average."}, "notes": ["The onsets share the error of HSE06's gap. In our tests on nine magnetic oxides of copper, HSE06's gap was always wider than the measured one, by 1.4 eV on average.", "The remaining notes are on the crystal's structure and ground state.", "r²SCAN can choose the wrong magnetic order, or give one to a crystal that really has none."], "caution": "Some of these results are doubtful; see the notes after them.", "values": {"refractive_index_at_long_wavelengths": 2.02, "electronic_permittivity": 4.07, "refractive_index_at_589_nm": 2.06, "refractive_index_at_589_nm_by_polarisation": {"at 48° from a": 2.0, "at 21° from b": 2.08, "at 26° from c": 2.09}, "birefringence_at_long_wavelengths": 0.078, "birefringence_at_589_nm": 0.09, "abbe_number": 33, "onset_of_direct_absorption_at_1_per_μm_eV": 3.75, "onset_above_band_gap_eV": 0.15, "onset_of_direct_absorption_at_10_per_μm_eV": 4.23, "direct_absorption_at_589_nm_per_μm": 0, "efficiency_of_an_ideal_solar_cell_0.5_μm_thick_by_direct_absorption_percent": 0.4}, "structure": {"cell": {"a": 10.215, "b": 5.594, "c": 5.69, "beta": 122.46}, "sites": [["Cu", "2a", 0, 0, 0], ["Ac", "4i", 0.2541, 0, 0.7673], ["Sn", "2d", 0, 0.5, 0.5], ["O", "4i", 0.2695, 0, 0.3488], ["O", "8j", 0.0468, 0.246, 0.8024]], "relaxed_in": "r²SCAN", "starting_structure": "a calculated one from the Alexandria database"}, "ground_state": {"method": "r²SCAN", "program": "dft", "energy_above_hull_meV_per_atom": 32, "magnetic_order": "antiferromagnetic"}, "notes_on_the_results": {"notes": ["Every transition is moved up by 2.39 eV, which makes the least direct gap 3.75 eV, as in HSE06. The band gap in HSE06 is 3.60 eV, and without phonons nothing is absorbed between the two.", "The transition across r²SCAN's least direct gap is weak: its Kane energy 2|p|²/m is 0.02 eV, as a mean over polarisations. No transition at that point up to 3.0 eV higher has a mean Kane energy of 1 eV.", "The polarisations' onsets lie close together: their spread, from where one reaches 1 per μm to where all do, is 0.04 eV.", "Up to 11 eV, the mean ε₂, smoothed by 0.1 eV, has peaks of 1.5 at 4.3 eV and 1.8 at 5.7 eV.", "The shift exceeds the gap that it corrects, so the strength of the absorption near the edge is uncertain. Where that absorption is strong, the index is uncertain too, even at long wavelengths. In a magnet one shift for all transitions is crude, and those within an ion's own shell, which colour many such crystals, are missing.", "The remaining notes are on the crystal's structure and ground state.", "The crystal lies 32 meV per atom above another structure of this formula, one from our own calculations in space group P2_1/c.", "Without a U, the gap in r²SCAN of a compound with moments on an open d shell can be several times too narrow."]}, "run_times": {"this_property": ["HSE06 single point with band energies (20 atoms, 24 k-points, bands at 7 k-points, spin-polarised): 28 s on 32 vCPUs (AMD EPYC).", "r²SCAN single point with independent-particle optics, 2 runs (20 atoms, 160 k-points, spin-polarised): 56 s (1 k-point for the optics, 74 empty bands) and 44 min (108 empty bands, k·p interpolation between the k-points) on 16 vCPUs (Intel Xeon).", "Together these used 12 vCPU-hours."]}}